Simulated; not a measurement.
{"fragment": "CH3CCH2", "formula": "C3H5", "face": "Ti₅Si₃(0001)", "about": "Part of a network of reactions for the thermal atomic layer deposition of Ti5Si3 on itself. The slab was cut from the crystal at rev-vdW-DF2's lattice (a = 7.444, c = 5.105 Å), and is 7.7 Å thick, with its lowest 53% of atoms held and Si and Ti outermost. In rev-vdW-DF2 it had the lowest surface energy of 13 endings of 3 low-index faces that aren't polar, each in its smallest cell, at chemical potentials midway between those of the film's equilibria with its two neighbouring solids. It's a magnet in rev-vdW-DF2, with up to 0.3 μB on an atom, and the learned potentials that proposed its structures take no spin. In rev-vdW-DF2's tests of this slab with Cl, CO and an adatom, a finer k-mesh than the energies' moved an energy of adsorption by up to 0.005 eV (0.2%), and more held layers by 0.08 eV (3.8%), where the percentages are of those energies' mean size. The moments lie in the slab's held underside, and the calculated crystal has none. They vary by a few μB a cell with the method and the k-mesh, at little cost in energy. r²SCAN+rVV10 would make the clean slab a stronger magnet, and 10 meV an atom lower than without spin, but that state isn't used.", "method": "Plane-wave PAW DFT. rev-vdW-DF2 made the structures and vibrations, from starts that learned potentials proposed, and r²SCAN+rVV10, optB88-vdW and RPBE are single points on those structures. optB88-vdW is close kin to rev-vdW-DF2, so their agreement shows little, and RPBE has no dispersion, so it binds large fragments too weakly. A star marks what is adsorbed. Each fragment is alone in its cell on a clean face, where a film that grows is crowded and rough. Energies are electronic, with no zero-point energy unless they say so. The slab is Ti54Si36, with its lowest 48 atoms held, in a cell of 1.44 nm² by 25 Å, with a dipole correction. Its k-mesh is 2×2 shifted for structures and 3×3 shifted for energies, which are extrapolated from a Gaussian smearing of 0.2 eV. Each energy had a search for lower electronic states. rev-vdW-DF2's also tested for a magnet, and the other methods have spin only where it found one. Free molecules and solids were relaxed in rev-vdW-DF2 too, in cells and meshes of their own, and each method has one cutoff for them and the slab. Atoms count as bonded within 1.22 times the sum of their covalent radii plus 0.1 Å, and hollows of different stacking aren't told apart. Wavenumbers are with the slab held still, so by the reduced mass the stretch of a bond to one of its atoms is too low, by up to about half where that atom is much the lighter.", "search": "The learned potential PET-MAD relaxed 112 starts, which were made by docking it at random sites. It then tried 64 changes to the lowest. Another learned potential relaxed 144 more starts. DFT relaxed 2 of the proposed structures.", "known_errors": ["Against 9 binding energies of H, O and small molecules on Ru, Rh and Ir, derived from measurements, the mean absolute error was 0.33 eV (29% of the mean size) in rev-vdW-DF2, 0.49 (43%) in r²SCAN+rVV10, 0.33 (29%) in optB88-vdW and 0.29 (25%) in RPBE. In rev-vdW-DF2, all of them were too strong. RPBE's error is mostly that of NH₃ and two alkanes, which it binds too weakly or not at all. In rev-vdW-DF2, 7 differences between them of over 0.2 eV (0.61 on average) were 25% off, and 100% had the right sign. So rev-vdW-DF2 missed our pass mark (0.2 eV and 25%, with differences under 50% off and 85% right in sign). Trends between faces are barely tested. No measured case had a halogen, a precursor or a large ligand, or was on Mo or a compound.", "A random 75 early fragments were searched again, about three times as hard and from another seed. In rev-vdW-DF2 that found a state over 0.1 eV lower (3% of a mean formation energy) in 6 of them, by at most 0.8 eV. The larger ones among them had had about 50 to 65 starts on PET-MAD, where later ones have 112."], "first_starts_that_became_something_else_on_PET-MAD": {"CH3CCH* + H*": 14}, "formation_energy_eV": {"reaction": "3 CH4(g) → CH3CCH2* + 3.5 H2(g)", "rev-vdW-DF2": 1.08, "r²SCAN+rVV10": 1.32, "optB88-vdW": 1.19, "RPBE": 2.47, "range": "1.39 eV, 92% of their mean size (0.24 eV without RPBE)", "signs": "agree"}, "in_rev-vdW-DF2": {"bonded": "C to 1 Si and 2 Ti; H to 1 Ti (×2); C to 3 Ti; C to 1 Ti", "bonds_to_the_slab_Å": {"C1–Si(s)": [2.18], "C1–Ti(s)": [2.26, 2.36], "H3–Ti(s)": [1.98], "C4–Ti(s)": [2.1, 2.15, 2.3], "C5–Ti(s)": [2.51], "H8–Ti(s)": [2.14]}, "own_bonds_Å": {"C1–H2": 1.1, "C1–H3": 1.17, "C1–C4": 1.47, "C4–C5": 1.52, "C5–H6": 1.1, "C5–H7": 1.1, "C5–H8": 1.13}, "bader_charge_e": -1.35, "bader_charges_e": {"C1": -0.59, "H2": 0.06, "H3": -0.03, "C4": -0.77, "C5": -0.02, "H6": 0.02, "H7": 0.03, "H8": -0.05}, "work_function_eV": {"clean": 4.54, "with_it": 4.14}, "d_band_centre_of_the_bonded_atoms_when_clean_eV": 0.95, "moment_of_the_cell_μB": {"clean": 2.07, "with_it": 2.56}, "largest_move_of_a_slab_atom_Å": 0.23, "wavenumbers_cm-1": "149 184 261 289 304 335 417 500 560 854 904 961 1005 1095 1135 1350 1383 1476 1493 2242 2672 2928 2936 2979", "structure_Å": "C1 0.00 0.00 1.44; H2 -0.54 0.18 2.38; H3 0.29 -1.12 1.57; C4 1.14 0.88 1.11; C5 2.04 1.35 2.24; H6 2.45 0.51 2.82; H7 1.52 2.05 2.91; H8 2.94 1.94 1.90; Ti(s) 1.21 -1.02 -0.18; Ti(s) -0.40 1.70 -0.15; Si(s) -1.40 -0.64 -0.11; Ti(s) 2.60 1.64 -0.20"}, "doubts": ["Some of these results are doubtful; see the notes after them."], "notes_on_the_results": {"doubts": ["It has no spin in r²SCAN+rVV10, which would make the slab a stronger magnet. Its energy includes rev-vdW-DF2's change with spin less the clean slab's, of -0.01 eV.", "It had the program's warning on its electronic state: unconfirmed state.", "In DFT 1 of its 2 starts didn't stay whole, and the lowest of those became CH3CCH* + H*, so this minimum may be a high and short-lived one, whose energy is no guide to how strongly the face binds it."]}, "run_times": ["a search for a fragment's poses with the learned potential PET-MAD (98 atoms): 608 s on 16 vCPUs (AMD EPYC).", "relaxations with a learned potential, and not DFT (98 atoms): 24 s on one shared H100.", "rev-vdW-DF2 relaxation of a slab, 3 runs (90 to 98 atoms): 360 to 1,643 s each on 16 vCPUs (AMD EPYC, Intel Xeon).", "rev-vdW-DF2 single point on a slab, with a search for lower electronic states, 5 runs (90 to 98 atoms): 38 to 9,352 s each on 16 vCPUs (AMD EPYC, Intel Xeon).", "r²SCAN+rVV10 single point on a slab, with a search for lower electronic states, 2 runs (90 to 98 atoms): 260 to 334 s each on 16 vCPUs (AMD EPYC, Intel Xeon).", "optB88-vdW single point on a slab, with a search for lower electronic states, 2 runs (90 to 98 atoms): 889 to 4,567 s each on 16 vCPUs (AMD EPYC, Intel Xeon).", "RPBE single point on a slab, with a search for lower electronic states, 2 runs (90 to 98 atoms): 899 to 1,175 s each on 16 vCPUs (AMD EPYC).", "rev-vdW-DF2 force constants of an adsorbate by finite differences in the DFT code, 2 runs (98 atoms): 856 to 1,556 s each on 16 vCPUs (AMD EPYC, Intel Xeon)."]}